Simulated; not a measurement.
{"formula": "CaLa2Se4", "space_group": "I-42d", "property": "surface energy and band edges", "of": {"face": "(1 0 0)", "terminations": ["half a plane of Se, with La at 0.50 Å, 2 Se at 0.96 Å and 2 La at 1.59 Å beneath it as cut", "half a plane of Se, with 2 Ca at 0.66 Å beneath it as cut"]}, "method": {"name": "r²SCAN+rVV10 on a slab, with HSE06 for the band edges that are marked so", "program": "dft", "known_error": "In our tests on ten faces, ionisation energies were on average 0.4 eV off in HSE06 and 0.8 in r²SCAN, and up to 1.1 and 1.7 too low (MgO), and seven faces' affinities 0.3 and 0.4 eV off on average, and up to 0.9 and 1.2; the surface energy is untested."}, "notes": ["The band edges are the crystal's own, and leave out the face's states in the gap, which either side may hold.", "The cut leaves half of one plane on each side, and a face that ends in a whole plane can have very different values.", "The cut breaks 12.3 La–Se (3.01 to 3.26 Å) and 7.4 Ca–Se (2.99 to 3.25 Å) bonds per nm², for the two new faces together.", "The slab's two sides differ, so its energy and stress are their means, and any pair of numbers is in the order of the terminations.", "The slab is bare and stoichiometric. A learned potential (PET-OMat) chose its cut and starting positions, from which r²SCAN+rVV10 relaxed it, with its middle held. A reconstruction may have been missed.", "The remaining notes are on the crystal's structure and ground state.", "The gap in r²SCAN+rVV10 is typically 20 to 30% too narrow, by our tests."], "caution": "Some of these results are doubtful; see the notes after them.", "structure": {"cell": {"a": 8.986, "c": 9.066}, "sites": [["Ca", "4a", 0, 0, 0], ["La", "8d", 0.3713, 0.25, 0.125], ["Se", "16e", 0.073, 0.18, 0.3025]], "relaxed_in": "r²SCAN+rVV10", "starting_structure": "a calculated one, made by putting other elements into a structure from the Materials Project or the Crystallography Open Database and relaxing it with the learned potential PET-OMat", "slab": {"atoms": 70, "thickness_A": 22.5, "surface_cell": {"a": 8.99, "b": 9.07, "gamma": 90.0}}}, "values": {"mean_surface_energy_J_per_m2": 0.75, "ionisation_energy_eV": [5.02, 4.94], "electron_affinity_eV": [2.87, 2.78], "ionisation_energy_hse06_eV": [5.25, 5.17], "electron_affinity_hse06_eV": [2.68, 2.59], "filled_surface_states_above_valence_top_eV": 0.13, "mean_tensile_surface_stress_averaged_over_directions_N_per_m": 0.5, "outer_atoms_move_out_from_slab_middle_A": [{"Se": -0.1}, {"Se": -0.42}]}, "ground_state": {"method": "r²SCAN+rVV10", "program": "dft", "energy_above_hull_meV_per_atom": 6, "magnetic_order": "none"}, "notes_on_the_results": {"notes": ["Relaxing forms new La–Se bonds of 3.24 Å in place of severed ones.", "It moves Se atoms by up to 1.8 Å, so the values are of a face that has rearranged, and may no longer end as it was cut.", "Another cut of this face gives 0.81 J/m²."]}, "run_times": {"this_property": ["The learned potential PET-OMat, first guess at the structure, which DFT may not use (14 atoms): 9 s on 4 vCPUs (Intel Xeon).", "The learned potential PET-OMat, screening and relaxations of candidate slabs, 4 runs (at most 128 atoms): from 47 s (1 face) to 3.8 min (12 faces) on 16 vCPUs (Intel Xeon), summing to 6.7 min.", "r²SCAN+rVV10 single point, 33 runs: from 12 s (42 atoms, 4 k-points, cell with vacuum) to 10 min (84 atoms, 28 k-points, cell with vacuum) on 16 vCPUs, summing to 55 min.", "r²SCAN+rVV10 single point, 4 runs (14 atoms): from 22 s (54 k-points) to 48 s (42 k-points) on 4 vCPUs (Intel Xeon), summing to 2.1 min.", "r²SCAN+rVV10 single point (140 atoms, 28 k-points, cell with vacuum): 19 min on 32 vCPUs (Intel Xeon).", "r²SCAN+rVV10 relaxation in a fixed cell, 10 runs (cell with vacuum): from 27 s (42 atoms, 4 k-points, 5 steps) to 2.2 min (140 atoms, 2 k-points, 6 steps) on 16 vCPUs, summing to 10 min.", "r²SCAN+rVV10 single point with band energies, 5 runs (cell with vacuum): from 2.2 min (70 atoms, 9 k-points, bands at 14 k-points) to 13 min (140 atoms, 6 k-points, bands at 17 k-points) on 16 vCPUs (AMD EPYC), summing to 25 min.", "r²SCAN+rVV10 single point with band energies (14 atoms, 3×3×3 k-mesh, bands at 1 k-point): 18 s on 4 vCPUs (Intel Xeon).", "HSE06 single point with band energies (14 atoms, 3×3×3 k-mesh, bands at 1 k-point): 22 s on 16 vCPUs (Intel Xeon).", "HSE06 single point, 5 runs (cell with vacuum): from 86 s (42 atoms, 4 k-points) to 5.0 min (84 atoms, 2 k-points) on 16 vCPUs (AMD EPYC), summing to 12 min.", "Together these used 39 vCPU-hours.", "These runs were for 9 cuts of its faces together."]}}